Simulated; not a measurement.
{"formula": "C20H16N6O8S2", "space_group": "P-1", "property": "spin–orbit splittings at the band edges", "method": {"name": "r²SCAN with spin–orbit coupling", "program": "dft", "known_error": "In our tests on 11 semiconductors with no atom heavier than tellurium, r²SCAN's split-off energies were typically 5% under the measured ones (in Carrier and Wei, arXiv:cond-mat/0403409), while its gaps are usually too narrow, and its spin splittings have had only one test against measurement (Sakano et al., arXiv:1205.3005)."}, "notes": ["The bands, and so the gap, were made self-consistent with spin–orbit coupling, with no atom moved.", "The crystal has an inversion, which with time reversal keeps every level twofold, so no band's spins are split.", "Coordinates of k are in the reciprocal axes of the conventional cell."], "caution": "The crystal's structure or ground state is in some doubt; see the notes after the results.", "structure": {"cell": {"a": 6.44, "b": 7.251, "c": 12.274, "alpha": 74.91, "beta": 89.64, "gamma": 67.19}, "sites": [["C", "2i", 0.0011, 0.2223, 0.1979], ["C", "2i", 0.0374, 0.7287, 0.6077], ["C", "2i", 0.1184, 0.777, 0.6964], ["C", "2i", 0.1457, 0.7322, 0.5098], ["C", "2i", 0.3104, 0.8223, 0.6862], ["C", "2i", 0.3106, 0.239, 0.9238], ["C", "2i", 0.3411, 0.771, 0.4994], ["C", "2i", 0.4224, 0.8157, 0.5893], ["C", "2i", 0.413, 0.603, 0.1266], ["C", "2i", 0.4845, 0.437, 0.9666], ["H", "2i", 0.0833, 0.1425, 1.0079], ["H", "2i", 0.1064, 0.3133, 0.3833], ["H", "2i", 0.1597, 0.0556, 0.886], ["H", "2i", 0.2505, 0.3353, 0.0714], ["H", "2i", 0.2897, 0.5499, 0.1678], ["H", "2i", 0.374, 0.8603, 0.7552], ["H", "2i", 0.4237, 0.7696, 0.4224], ["H", "2i", 0.4286, 0.1496, 0.4173], ["O", "2i", 0.0535, 0.8549, 0.8721], ["O", "2i", 0.1448, 0.2987, 0.5823], ["O", "2i", 0.147, 0.3004, 0.1872], ["O", "2i", 0.154, 0.6808, 0.3316], ["N", "2i", 0.0459, 0.7012, 0.4136], ["N", "2i", 0.1744, 0.1405, 0.9376], ["N", "2i", 0.3315, 0.3449, 0.9948], ["S", "2i", 0.4873, 0.2476, 0.8173]], "relaxed_in": "r²SCAN+rVV10", "starting_structure": "a measured one from the Crystallography Open Database"}, "values": {"r²SCAN_gap_without_the_coupling_eV": 1.46, "r²SCAN_gap_with_the_coupling_eV": 1.46, "valence_top_at": "zone-boundary point k = (0, 0, 0.5)", "conduction_bottom_at": "near k = (−0.17, 0.17, 0.17)", "valence_spin_splitting_meV": 0, "valence_spin_splitting_coefficient_α_eV_Å": 0, "conduction_spin_splitting_meV": 0, "conduction_spin_splitting_coefficient_α_eV_Å": 0}, "ground_state": {"method": "r²SCAN+rVV10", "program": "dft", "energy_above_hull_meV_per_atom": 316, "magnetic_order": "none"}, "notes_on_the_results": {"notes": ["Without the coupling, neither edge is a threefold level that lies clear of the other bands, so no split-off energy is given.", "The remaining notes are on the crystal's structure and ground state.", "Its volume ends 7% smaller than in the measured structure from which it began. The calculation leaves out thermal and zero-point expansion.", "In our tests on crystals of molecules, so narrow a gap in r²SCAN+rVV10 was typically 25 to 40% narrower than HSE06's, which may itself be too narrow."]}, "run_times": {"this_property": ["r²SCAN single point, 2 runs (52 atoms): 7 s (18 k-points) and 16 s (90 k-points) on 16 vCPUs (AMD EPYC).", "r²SCAN single point with band energies, 2 runs (52 atoms, 18 k-points): 10 s (bands at 30 k-points) and 23 s (bands at 88 k-points) on 16 vCPUs.", "r²SCAN+SOC single point with band energies (52 atoms, 18 k-points, with a search for the band edges over many further k-points): 22 s on 16 vCPUs (AMD EPYC).", "Together these used 21 vCPU-minutes."]}}